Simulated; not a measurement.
{"formula": "Zr5Ni2Sb", "space_group": "I4/mcm", "property": "Bader charges", "method": {"name": "r²SCAN, with Bader's analysis of the density", "program": "our DFT code", "known_error": "In our tests on over 100 crystals, our DFT code's and VASP's mean charges of an element differed by 0.01 e in the median, and by about 0.3 e at most, in perchlorates, where our DFT code's match a calculation with all the electrons."}, "notes": ["Sites are numbered by element in the order of the structure's list, and are given only where an element's atoms differ by 0.05 e or more.", "A Bader charge is not an oxidation state: in a salt it's usually smaller, and in an alloy it also counts how the atoms share the space.", "Our own script averages the atoms' charges, and gives any maximum of the density on a bond between two like atoms of a non-metal or metalloid to those atoms.", "Electrons between the atoms, as in an electride, count as an atom's unless the density has a maximum there.", "The values leave out spin–orbit coupling.", "The remaining notes are on the crystal's structure and ground state.", "r²SCAN can give a metal moments that are too large, or that the real one lacks, and can choose the wrong order."], "structure": {"cell": {"a": 7.139, "c": 12.532}, "sites": [["Zr", "4c", 0, 0, 0], ["Zr", "16l", 0.157, 0.657, 0.1363], ["Ni", "8h", 0.3749, 0.8749, 0], ["Sb", "4a", 0, 0, 0.25]], "relaxed_in": "r²SCAN", "starting_structure": "a calculated one from the Alexandria database"}, "values": {"mean_charges_e": {"Zr": 1.13, "Ni": -1.86, "Sb": -1.92}, "charges_of_unlike_sites_e": {"Zr1": 1.05, "Zr2": 1.15}, "mean_basin_volumes_Å3": {"Zr": 17.4, "Ni": 20.3, "Sb": 32.1}}, "ground_state": {"method": "r²SCAN", "program": "our DFT code", "energy_above_hull_meV_per_atom": 79, "magnetic_order": "antiferromagnetic"}, "run_times": {"this_property": ["Our DFT code, r²SCAN single point with Bader charges (32 atoms, 144 k-points, spin-polarised): 2.5 min on 16 vCPUs (Intel Xeon)."]}}